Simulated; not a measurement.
{"formula": "KCuHfTe2S", "space_group": "Cmcm", "property": "electric field gradients and quadrupole couplings", "method": {"name": "r²SCAN+rVV10", "program": "dft", "known_error": "In our tests on 74 crystals, 83 quadrupole couplings of various elements lay typically 10% from the measured ones, and within 25% four times in five, though small ones can be far off."}, "notes": ["The gradients are for atoms at rest. Vzz is the tensor's principal value of largest size. A coupling is the size of eQVzz/h, for the isotope's tabulated quadrupole moment Q (Stone, IAEA, INDC(NDS)-0833, 2021).", "Spin–orbit coupling is left out, which can move the gradients at and beside Hf and Te. In our tests it moved some heavy elements' by next to nothing, and Bi's in Bi₂Se₃ by over half.", "The remaining notes are on the crystal's structure and ground state.", "The ground state's two gaps alone don't show whether spin–orbit coupling has inverted the bands.", "r²SCAN+rVV10 puts Cu's and Ag's filled d levels too high, so such a compound's gap is typically 0.6 to 1.1 eV too narrow, and can close."], "caution": "Some of these results are doubtful; see the notes after them.", "structure": {"cell": {"a": 3.983, "b": 15.179, "c": 10.107}, "sites": [["K", "4c", 0, 0.2738, 0.25], ["Cu", "4c", 0, 0.528, 0.25], ["Hf", "4a", 0, 0, 0], ["Te", "8f", 0, 0.3669, 0.5502], ["S", "4c", 0, 0.9488, 0.25]], "relaxed_in": "r²SCAN+rVV10", "starting_structure": "a calculated one from the Open Quantum Materials Database"}, "values": {"sites": {"K": {"Vzz_1e21_V_per_m2": 1.16, "asymmetry": 0.5, "isotope": "39K", "quadrupole_coupling_size_MHz": 1.69, "highest_NQR_line_MHz": 0.878}, "Cu": {"Vzz_1e21_V_per_m2": 2.82, "asymmetry": 0.78, "Vzz_axis": "along c", "isotope": "63Cu", "quadrupole_coupling_size_MHz": 15.0, "highest_NQR_line_MHz": 8.22}, "Hf": {"Vzz_1e21_V_per_m2": -6.39, "asymmetry": 0.01, "isotope": "177Hf", "quadrupole_coupling_size_MHz": 521, "highest_NQR_line_MHz": 112}, "Te": {"Vzz_1e21_V_per_m2": 7.91, "asymmetry": 0.8}, "S": {"Vzz_1e21_V_per_m2": -3.38, "asymmetry": 0.69, "isotope": "33S", "quadrupole_coupling_size_MHz": 5.68, "highest_NQR_line_MHz": 3.06}}}, "ground_state": {"method": "r²SCAN+rVV10", "program": "dft", "energy_above_hull_meV_per_atom": 28, "magnetic_order": "none"}, "notes_on_the_results": {"notes": ["By Löwdin's projections, Cu's d orbitals hold 9.77 electrons, and dxy + dx²−y² − (dxz + dyz)/2 − dz² is +0.04, with z along the axis of Vzz. These counts move charge from anions to cations, so they compare only between sites with like neighbours, and to about 0.03 electron. A positive imbalance makes Vzz more positive, but uneven p orbitals, which aren't counted, often outweigh it.", "Where the asymmetry is near 1, Vzz's sign and axis say little."]}, "run_times": {"this_property": ["r²SCAN+rVV10 single point with electric field gradients (12 atoms, 120 k-points): 39 s on 4 vCPUs (Intel Xeon).", "r²SCAN+rVV10 single point (12 atoms, 120 k-points): 61 s on 4 vCPUs (Intel Xeon).", "Together these used 6.7 vCPU-minutes."]}}